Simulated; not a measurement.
{"step": "the O vacancy + H₂ → 2 H on its cations", "site": "a vacancy of O", "place": "1.4 Å into the amorphous InGaZn₄O₇ from interface 2, amorphous InGaZn₄O₇ over amorphous Al₂O₃", "stack": "amorphous Al₂O₃ on amorphous InGaZn₄O₇", "series": ["the reactions of one O vacancy (at O226, a vacancy of O) in a stack of amorphous Al₂O₃ on amorphous InGaZn₄O₇, by the reagent", "the step the O vacancy + H₂ → 2 H on its cations, at the O vacancy of amorphous InGaZn₄O₇ in a stack of amorphous Al₂O₃ on amorphous InGaZn₄O₇, by its depth at interface 2, amorphous InGaZn₄O₇ over amorphous Al₂O₃"], "model": "The clean cell has 273 atoms and is 11.0 × 11.0 Å in the plane. It repeats 14 Å of amorphous InGaZn₄O₇ and 11 Å of amorphous Al₂O₃, with no vacuum. The periodic stack has 14 Å of amorphous InGaZn₄O₇ and 11 Å of amorphous Al₂O₃, with two abrupt interfaces and no hydrogen. Both glasses were melted and quenched together, with walls to keep their cations from mixing, on the learned potential NEP89, and then annealed on the learned potential PET-MAD, while a restraint kept the layers from polarising along the normal. This one was chosen from 10 that r²SCAN relaxed, by their energies, gaps, built-in fields and odd coordinations. r²SCAN aged it by keeping whichever of 490 local disturbances lowered it, and relaxed its atoms and its period at a fixed area. The disorder of so small a cell leaves a built-in field of about 0.6 V/nm in the amorphous Al₂O₃, in r²SCAN. It is one model of many possible local structures.", "method": "Plane-wave PAW DFT in our DFT code, with waves that fade out about a cutoff of 510 eV and end at 561, the one k-point (¼, ¼, ¼) and 0.01 eV of Gaussian smearing. A model of springs sketched routes for this step, with its possible partners and the sides from which they meet. A learned potential followed those, and proposed 3 routes. The meta-GGA r²SCAN took a single point at each one's top, and relaxed the ends of each, with all atoms free in a fixed lattice. It ran a climbing-image nudged elastic band of five inner images on 1 of them. The screened hybrid HSE06 then relaxed that route's ends and band again. The values in the double range-separated hybrid HISS are single points on HSE06's structures. The values in r²SCAN+rVV10 and the GGA RPBE are single points on r²SCAN's structures. The periodic images of each stage's fitted dipole are removed by this study's own model of layered dielectrics. Every functional's start, top and end were solved with a search for lower electronic states. This is one step at one site of one model, and another mechanism can be lower. The energies have no vibrations, tunnelling or temperature.", "known_errors": "Against 10 measured activation energies of H₂'s reaction with dangling bonds and of the H's loss, with zero-point terms, HSE06 was 0.35 eV off on average (16% of their size). That missed our marks, but beat predicting no change between like cases. The others' mean misses were: HISS 0.36 eV (17%), r²SCAN 0.39 eV (18%). At the Si and Ge of a channel, its barriers counted from H₂ in the gas were on average 0.33 eV too low (21%), and its energies to free an H atom 0.48 eV too high (18%). Some of the measured barriers count from H₂ dissolved in the oxide, which could move that first error by 0.1 eV (6%) either way. Those are all in Si, SiGe, SiC or SiO₂, and no other material's, passivant's or step's energy was checked. In 162 cases drawn at random, a wider search from another seed found a top over 0.1 eV lower in r²SCAN for 11, by up to 1.05 eV (65% of its barrier). In 124 cases, VASP's r²SCAN barrier on the same structures differed by 0.01 eV on average (0.9%). A site alone was relaxed once from the clean stack's structure, with no search for lower forms. ", "notes": ["In r²SCAN another route's start, with the reactants placed otherwise, lies 0.43 eV under this one's, so the barrier from there is that much higher.", "The two paths differ in whether Zn59–H275 changes, so some of the functionals' spread may come from that."], "conventions": "The reaction energy is the end's less the start's. Each is this route's own local minimum, with the reactants or the products side by side, and their lowest form can lie well under it. Atoms keep their numbers in the clean stack, but for added ones and the site's own H, which follow those, and z runs across the layers. Each near atom is given in one periodic image, so a bond may cross the cell's edge. An IAO charge is an atom's charge in our DFT code's intrinsic atomic orbitals.", "bonds_in_HSE06": {"broken": ["H274–H275"], "formed": ["In20–H275", "Zn26–H274", "Zn59–H274"]}, "barrier_eV": {"HSE06": 0.53, "HISS": 0.45, "r²SCAN": 0.53, "r²SCAN+rVV10": 0.56, "RPBE": 0.83}, "reverse_barrier_eV": {"HSE06": 1.29, "HISS": 1.5, "r²SCAN": 1.22, "r²SCAN+rVV10": 1.21, "RPBE": 1.15}, "reaction_energy_eV": {"HSE06": -0.76, "HISS": -1.04, "r²SCAN": -0.69, "r²SCAN+rVV10": -0.64, "RPBE": -0.32}, "eV over the neutral site alone and H₂ in the gas": {"start": {"HSE06": 0.98, "HISS": 0.96, "r²SCAN": 0.89, "r²SCAN+rVV10": 0.75, "RPBE": 1.41}, "top": {"HSE06": 1.51, "HISS": 1.41, "r²SCAN": 1.42, "r²SCAN+rVV10": 1.31, "RPBE": 2.25}, "end": {"HSE06": 0.22, "HISS": -0.08, "r²SCAN": 0.2, "r²SCAN+rVV10": 0.11, "RPBE": 1.09}}, "agreement_of_the_functionals": {"spread_of_the_barrier": "0.38 eV, or 72% of HSE06's barrier", "all_give_the_reaction_energy_one_sign": true}, "paths": {"HSE06": {"distance_along_it_angstrom": [0.0, 0.87, 1.87, 2.79, 3.63, 4.45, 5.24], "uncorrected_energy_eV": [0.0, 0.15, 0.4, 0.53, -0.44, -0.75, -0.76], "lengths_angstrom": {"In17–H274": [4.71, 4.22, 3.75, 3.29, 3.29, 3.03, 2.64], "In20–H274": [3.45, 3.25, 3.15, 3.0, 3.2, 3.0, 3.26], "In20–H275": [3.01, 2.66, 2.47, 2.18, 1.73, 1.74, 1.71], "Zn26–H274": [2.54, 2.31, 2.14, 2.01, 1.67, 1.65, 1.67], "Zn59–H274": [2.98, 2.65, 2.2, 1.85, 1.66, 1.66, 1.7], "Zn59–H275": [2.24, 2.18, 2.15, 2.11, 2.32, 2.41, 2.2], "H274–H275": [0.77, 0.76, 0.78, 0.88, 1.67, 1.98, 2.03]}}, "r²SCAN": {"distance_along_it_angstrom": [0.0, 0.82, 1.73, 2.7, 3.66, 4.52, 5.58], "uncorrected_energy_eV": [0.0, 0.15, 0.39, 0.53, -0.47, -0.68, -0.69], "lengths_angstrom": {"In17–H274": [4.7, 4.24, 3.83, 3.33, 3.35, 2.86, 2.48], "In20–H274": [3.46, 3.26, 3.14, 3.01, 3.22, 3.13, 3.32], "In20–H275": [3.03, 2.7, 2.49, 2.2, 1.74, 1.74, 1.74], "Zn26–H274": [2.55, 2.34, 2.18, 2.01, 1.65, 1.63, 1.66], "Zn59–H274": [2.96, 2.68, 2.32, 1.86, 1.64, 1.65, 1.77], "Zn59–H275": [2.22, 2.16, 2.18, 2.1, 2.26, 2.31, 1.91], "H274–H275": [0.77, 0.76, 0.77, 0.88, 1.77, 2.0, 2.13]}}}, "hydrogen's_vibrations_in_r²SCAN": {"moving_atoms_with_all_others_held": ["H274", "H275"], "harmonic_modes_per_cm": {"start": [442, 480, 728, 769, 844, 3855], "top": ["166i", 547, 716, 871, 1068, 2216], "end": [522, 531, 820, 934, 1446, 1787], "H₂ in the gas": [4437]}, "zero_point_energy_to_add_eV": {"barrier": {"H": -0.105, "D": -0.075}, "top_over_H₂_in_the_gas": {"H": 0.06, "D": 0.04}, "reverse_barrier": {"H": -0.039, "D": -0.027}, "reaction_energy": {"H": -0.067, "D": -0.047}}}, "rates": {"about": "Estimates as (kT/h) exp(−barrier/kT), with any zero-point term above, and with no entropy or tunnelling. They are for atoms that already lie as at that end, so the supply of a reactant isn't in them. A barrier under 0.15 eV has none, nor has a path with no top between its ends, or an end that is held or that lies over a dip. The isotope ratio is from the harmonic partition functions of the modes above. An error of 0.1 eV is a factor of 18 at 125 °C, and of 6 at 400 °C.", "forward at 125 °C": {"log10_per_second": {"HSE06": 7.5, "HISS": 8.6, "r²SCAN": 7.5, "r²SCAN+rVV10": 7.2, "RPBE": 3.7}, "spread_in_decades": 4.9, "rate_over_that_with_D_for_every_moving_H": 3.1}, "forward at 400 °C": {"log10_per_second": {"HSE06": 10.0, "HISS": 10.6, "r²SCAN": 10.0, "r²SCAN+rVV10": 9.7, "RPBE": 7.7}, "spread_in_decades": 2.9, "rate_over_that_with_D_for_every_moving_H": 2.2}, "reverse at 125 °C": {"log10_per_second": {"HSE06": -2.9, "HISS": -5.6, "r²SCAN": -2.0, "r²SCAN+rVV10": -1.9, "RPBE": -1.1}, "spread_in_decades": 4.5, "rate_over_that_with_D_for_every_moving_H": 1.5}, "reverse at 400 °C": {"log10_per_second": {"HSE06": 3.8, "HISS": 2.2, "r²SCAN": 4.3, "r²SCAN+rVV10": 4.4, "RPBE": 4.8}, "spread_in_decades": 2.6, "rate_over_that_with_D_for_every_moving_H": 1.4}}, "electrons_in_HSE06": {"gap of amorphous InGaZn₄O₇, eV": 2.47, "start": {"iao_charges": {"H274": 0.07, "H275": -0.12, "Zn59": 1.32, "Zn26": 1.5, "In20": 0.72, "In17": 0.97}, "localised orbitals over the valence edge of amorphous InGaZn₄O₇": [{"eV": 1.3, "spin": "both", "filling": 1.0, "largest_shares": {"In20": 0.21, "Zn59": 0.16, "In17": 0.07, "O139": 0.06}}, {"eV": 4.1, "spin": "both", "filling": 0.0, "largest_shares": {"In20": 0.11, "Zn59": 0.08, "Zn26": 0.06, "O120": 0.04}}]}, "top": {"iao_charges": {"H274": -0.25, "H275": 0.0, "Zn59": 1.46, "Zn26": 1.51, "In20": 0.72, "In17": 1.06}, "localised orbitals over the valence edge of amorphous InGaZn₄O₇": [{"eV": 1.91, "spin": "both", "filling": 1.0, "largest_shares": {"In20": 0.23, "H275": 0.15, "H274": 0.1, "O240": 0.08}}]}, "end": {"iao_charges": {"H274": -0.55, "H275": -0.23, "Zn59": 1.44, "Zn26": 1.47, "In20": 1.05, "In17": 1.14}, "localised orbitals over the valence edge of amorphous InGaZn₄O₇": [{"eV": 0.27, "spin": "both", "filling": 1.0, "largest_shares": {"H275": 0.16, "H274": 0.12, "O139": 0.07, "O120": 0.05}}]}}, "ends_in_HSE06": {"start": [{"atom": "H274", "bonds_angstrom": {"H275": 0.767}}, {"atom": "H275", "bonds_angstrom": {"H274": 0.767}}, {"atom": "Zn59", "bonds_angstrom": {"O97": 1.944, "O251": 2.02, "O95": 2.024}, "bond_angles_degrees": [87.1, 103.2, 106.2]}, {"atom": "Zn26", "bonds_angstrom": {"O141": 1.877, "O267": 1.946, "O84": 2.037}, "bond_angles_degrees": [78.1, 129.1, 152.2]}, {"atom": "In20", "bonds_angstrom": {"O109": 2.192, "O135": 2.251, "O240": 2.339, "O120": 2.383}, "bond_angles_degrees": [78.1, 82.0, 84.6, 88.3, 131.3, 132.7]}, {"atom": "In17", "bonds_angstrom": {"O260": 2.049, "O139": 2.106, "O240": 2.163, "O75": 2.174, "O84": 2.197}}], "end": [{"atom": "H274", "bonds_angstrom": {"Zn26": 1.666, "Zn59": 1.7}, "bond_angles_degrees": [128.5]}, {"atom": "H275", "bonds_angstrom": {"In20": 1.713}}, {"atom": "Zn59", "bonds_angstrom": {"H274": 1.7, "O97": 1.953, "O95": 1.962, "O251": 1.989}, "bond_angles_degrees": [88.3, 90.9, 109.0, 113.8, 122.9, 132.7]}, {"atom": "Zn26", "bonds_angstrom": {"H274": 1.666, "O141": 1.933, "O267": 1.939, "O84": 2.239}, "bond_angles_degrees": [74.0, 85.7, 96.9, 124.2, 125.4, 150.7]}, {"atom": "In20", "bonds_angstrom": {"H275": 1.713, "O109": 2.057, "O135": 2.196, "O240": 2.234, "O120": 2.41}}, {"atom": "In17", "bonds_angstrom": {"O260": 2.043, "O139": 2.108, "O75": 2.125, "O84": 2.143, "O240": 2.16}}]}, "near_atoms_in_HSE06_angstrom": {"start": {"H275": [-1.16, -0.12, -1.13], "H274": [-1.4, -0.12, -1.86], "Zn59": [-1.08, -0.44, 1.08], "In20": [1.6, -1.16, -0.52], "Zn26": [-0.81, 2.17, -0.92], "In17": [2.05, 1.43, 0.94], "O135": [0.74, -1.08, -2.6], "O84": [1.12, 2.72, -0.58], "O97": [-0.86, -2.08, 2.1], "O95": [-2.72, -1.3, 0.26], "O240": [2.76, 0.81, -1.0], "O251": [-1.87, 0.91, 2.36], "O113": [-0.23, -3.08, -1.06], "O267": [-0.01, 1.94, -2.68], "O141": [-2.61, 2.02, -0.41], "Al177": [1.9, 1.91, -2.17], "Zn58": [-2.21, -2.54, -1.13], "Zn43": [-3.55, 0.08, -0.75], "O260": [1.23, 2.59, 2.42], "O139": [3.17, -0.24, 1.55], "Al154": [0.21, 0.27, -3.7], "Zn36": [0.03, -1.22, 3.63], "Zn33": [-0.43, 1.96, 3.24], "In19": [-0.01, -3.76, 1.08], "O120": [2.06, -3.0, 0.92], "Al152": [0.26, -2.75, -2.76], "O223": [-1.56, -0.11, -3.65], "O109": [3.25, -2.15, -1.56], "O217": [-3.8, 0.92, -2.48], "O68": [-0.74, 4.39, -1.62], "O235": [-3.49, -1.83, -2.65], "O75": [3.79, 2.48, 1.7], "Al178": [-2.81, 1.14, -4.0], "Al191": [-0.7, 3.65, -3.4], "Ga6": [2.92, 3.05, 3.37]}, "top, those over 0.1 Å from the start": {"H275": [0.0, 0.0, 0.0], "H274": [-0.79, 0.37, -0.14], "Zn59": [-1.6, -0.47, 1.3], "In20": [1.76, -1.17, -0.55], "In17": [2.15, 1.41, 0.9], "O95": [-2.86, -1.4, 0.2], "O240": [2.89, 0.89, -1.03], "O251": [-1.96, 1.01, 2.44], "O139": [3.28, -0.22, 1.64], "O120": [2.12, -3.09, 0.98]}, "end, those over 0.1 Å from the start": {"H275": [0.75, -0.79, 0.56], "H274": [-0.37, 0.89, 0.38], "Zn59": [-1.32, -0.31, 1.12], "In20": [1.85, -1.25, -0.67], "Zn26": [-0.8, 1.94, -0.84], "In17": [2.13, 1.53, 0.9], "O84": [1.27, 2.77, -0.62], "O97": [-0.87, -1.98, 2.04], "O251": [-2.0, 1.0, 2.46], "O120": [2.16, -3.05, 0.92], "O109": [3.36, -2.24, -1.65]}}, "run_times": ["r²SCAN relaxation in our DFT code (273 atoms): 41 s on 16 vCPUs (AMD EPYC).", "r²SCAN single point with a search for lower states in our DFT code, 5 runs (272 to 274 atoms): 143 to 165 s each on 16 vCPUs (AMD EPYC).", "sketches of the reaction's routes from a model of springs: 4 s on 2 vCPUs (AMD EPYC).", "searches for saddles and their ends with a learned potential, and not DFT (274 atoms): 154 s on one shared H100.", "r²SCAN single point in our DFT code, 3 runs (274 atoms): 55 to 56 s each on 16 vCPUs (AMD EPYC).", "r²SCAN relaxation of a reaction's end in our DFT code, 7 runs (272 to 274 atoms): 133 to 320 s each on 16 vCPUs (AMD EPYC, Intel Xeon).", "r²SCAN elastic band in our DFT code (274 atoms): 2,209 s on 16 vCPUs (Intel Xeon).", "HSE06 relaxation in our DFT code (273 atoms): 400 s on 16 vCPUs (AMD EPYC).", "HSE06 single point with a search for lower states in our DFT code (273 atoms): 607 s on 32 vCPUs (AMD EPYC).", "HSE06 relaxation of a reaction's end in our DFT code, 3 runs (272 to 274 atoms): 15 to 29 s each on one H200.", "HSE06 elastic band in our DFT code (274 atoms): 129 s on one H200.", "HSE06 single point with a search for lower states in our DFT code, 4 runs (272 to 274 atoms): 34 to 49 s each on one H200.", "HISS single point with a search for lower states in our DFT code, 4 runs (272 to 274 atoms): 49 to 91 s each on one H200.", "HISS single point with a search for lower states in our DFT code (273 atoms): 625 s on 32 vCPUs (AMD EPYC).", "RPBE single point with a search for lower states in our DFT code, 5 runs (272 to 274 atoms): 101 to 227 s each on 16 vCPUs (AMD EPYC, Intel Xeon).", "r²SCAN+rVV10 single point with a search for lower states in our DFT code, 5 runs (272 to 274 atoms): 129 to 407 s each on 16 vCPUs (AMD EPYC, Intel Xeon).", "r²SCAN displacements of hydrogen in our DFT code, 3 runs (274 atoms): 285 to 625 s each on 16 vCPUs (AMD EPYC, Intel Xeon)."]}